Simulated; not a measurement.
{"formula": "TlAgSO4", "space_group": "P6_3", "property": "orbital make-up of the electronic states", "method": {"name": "r²SCAN, with Löwdin's projections of the states", "program": "our DFT code", "known_error": "In our tests on 61 crystals, our DFT code and VASP agreed within 0.05 eV on a centre and 1 point on a share nine times in ten, but another choice of orbitals often changes a share by 10 to 60% of itself, and typically moves a centre by 0.1 eV, or by 0.3 for an early metal's d and 0.7 for a metal's p."}, "notes": ["Our DFT code projects the states on free atoms' orbitals, made orthogonal by Löwdin's method, and our own script averages over energy, so counts and shares are approximate.", "A shell's centre is the mean energy of the middle 80% of its filled states, over all its element's atoms, and its marks are the means around their 10% and 90% points. Its count includes its share of the bonds, so a formally empty shell has one too.", "What a shell has below the lowest energy that is counted, as in the 2s bands of N, O and F, is left out, so its count can be short.", "Energies are from the valence-band top, and states are counted down to −12 eV, or −17 for Tl 6s. A shell may have gaps between its marks, so its centre is a mean and needn't be a level. Weight in a distant band can pull a mark far out, and the centre too.", "The shares of the highest filled and the lowest empty state are means over any states that are degenerate with them. Those within 0.3 eV can differ, since a flatter band nearby can outweigh that state.", "The rest of the states lies in shells that aren't named, such as most elements' outer s, or in no orbital, as between the atoms. Most metals' empty p shells aren't projected on, so their neighbours' counts and shares take in part of that weight.", "These states are calculated without spin–orbit coupling, which would split Tl 6p.", "The remaining notes are on the crystal's structure and ground state.", "r²SCAN puts Cu's and Ag's filled d levels too high, so such a compound's gap is typically 0.8 to 1.5 eV too narrow, and can close.", "With spin–orbit coupling a gap in r²SCAN is usually too narrow, so it needn't be nearer the real one than the gap without."], "structure": {"cell": {"a": 5.496, "c": 9.137}, "sites": [["Tl", "2a", 0, 0, 0], ["Ag", "2b", "1/3", "2/3", 0.2276], ["S", "2b", "1/3", "2/3", 0.7982], ["O", "2b", "1/3", "2/3", 0.9596], ["O", "6c", 0.1098, 0.7213, 0.743]], "relaxed_in": "r²SCAN", "starting_structure": "a calculated one, made by putting other elements into a structure from the Materials Project or the Crystallography Open Database and relaxing it with the learned potential PET-OMat"}, "values": {"filled_shells": {"Tl 6s": {"electrons_per_atom": 1.9, "centre_eV": -2.86, "lower_mark_eV": -4.9, "upper_mark_eV": -1.3}, "Tl 6p": {"electrons_per_atom": 0.5, "centre_eV": -4.11, "lower_mark_eV": -8.5, "upper_mark_eV": -1.2}, "Ag 4d": {"electrons_per_atom": 9.9, "centre_eV": -1.16, "lower_mark_eV": -2.9, "upper_mark_eV": -0.3}, "S 3p": {"electrons_per_atom": 1.2, "centre_eV": -6.72, "lower_mark_eV": -7.1, "upper_mark_eV": -4.3}, "O 2p": {"electrons_per_atom": 4.9, "centre_eV": -3.48, "lower_mark_eV": -7.2, "upper_mark_eV": -0.6}}, "shares_within_0.3_eV_of_the_valence_band_top_percent": {"Ag 4d": 53, "O 2p": 44, "the rest": 2}, "shares_within_0.3_eV_of_the_conduction_band_bottom_percent": {"Tl 6p": 56, "O 2p": 7, "Ag 4d": 1, "Tl 6s": 1, "S 3p": 1, "the rest": 34}, "shares_of_the_highest_filled_state_percent": {"Ag 4d": 53, "O 2p": 45, "the rest": 2}, "shares_of_the_lowest_empty_state_percent": {"Tl 6p": 61, "O 2p": 7, "Ag 4d": 2, "S 3p": 1, "the rest": 30}}, "ground_state": {"method": "r²SCAN", "program": "our DFT code", "energy_above_hull_meV_per_atom": 19, "magnetic_order": "none"}, "run_times": {"this_property": ["Our DFT code, r²SCAN single point with density of states (14 atoms, 108 k-points, 864-point k-mesh for the density of states): 18 s on 16 vCPUs (AMD EPYC)."]}}